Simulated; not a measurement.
{"formula": "CoSi", "space_group": "P2_13", "property": "the elastic constants, and the bulk, shear and Young's moduli", "method": {"name": "small strains, starting from the crystal as relaxed in PBEsol", "program": "our DFT code", "run_in": "PBEsol", "as_run": ["Our DFT code strained the relaxed crystal, in PBEsol."], "in_general": "The cell is strained slightly along each independent direction, its atoms are relaxed, and the elastic constants are read from the stresses, in the ground state's own method and magnetic order. The moduli are Hill's means for a dense polycrystal at 0 K. They say how a perfect crystal gives at first, and nothing of when it yields or breaks. Our DFT code, VASP or ABINIT gives the forces and stresses, and our own scripts fit the constants to them. Outside our DFT code they also relax the atoms, and they correct VASP's stress for its cutoff."}, "notes": ["Our DFT code strained the relaxed crystal, in PBEsol."], "structure": {"cell": {"a": 4.386}, "sites": [["Co", "4a", 0.1043, 0.1043, 0.1043], ["Si", "4a", 0.4067, 0.4067, 0.4067]], "relaxed_in": "PBEsol", "starting_structure": "a measured one from the Crystallography Open Database"}, "values": {"bulk_modulus_in_GPa": 242, "shear_modulus_in_GPa": 128, "Young's_modulus_in_GPa": 326}, "notes_on_the_results": {"notes": ["Elastic constants in GPa (atoms relaxed under strains of about 2%): C₁₁ = 407, C₁₂ = 160, C₄₄ = 131.", "A polycrystal, by Hill's mean: bulk modulus 242 GPa, shear modulus 128 GPa, Young's modulus 326 GPa, Poisson's ratio 0.28."]}, "run_times": {"this_calculation": ["Our DFT code, PBEsol relaxation in a fixed cell for the elastic constants, 2 runs (8 atoms, 16×16×16 k-mesh): 81 s (4 steps) and 1.7 min (5 steps) on 16 vCPUs (AMD EPYC)."]}}